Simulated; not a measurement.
{"series": "Crystals in Fm-3m with 1 Ge, 1 Li and 2 X in the primitive cell (further candidates)", "what_changes": "the element X, and at times its site or the structure's type", "about": "These values are gathered from the members' own records, and the series may have further members that aren't given here. A pair of members is compared in the methods that have both. The methods disagree on it if two put it in opposite orders, each by more than any stated margin, and it's otherwise too close to tell if one is within that margin. Signs are counted likewise. A percentage is null where the mean size is within the margin. Agreement between methods doesn't show that they're right.", "quantities": [{"quantity": "the mean ρλ at 295 K, in 1e-16 Ω m²", "methods_and_checks": ["Plane-wave PAW DFT, on perfect crystals, each at its functional's own 0 K lattice."], "members": [{"member": "LiNi2Ge (space group Fm-3m)"}, {"member": "LiCu2Ge (space group Fm-3m)", "r²SCAN": 9.34, "PBEsol": 9.22, "RPBE": 9.86, "r²SCAN with spin–orbit coupling": 9.33, "LAK": 9.41, "TASK": 9.38, "HSE06": 9.42}, {"member": "LiAg2Ge (space group Fm-3m)", "note": "In r²SCAN and r²SCAN with spin–orbit coupling the program warned that its phonons hadn't converged with their meshes.", "r²SCAN": 11.8, "PBEsol": 11.7, "RPBE": 13.1, "r²SCAN with spin–orbit coupling": 11.8, "LAK": 11.6, "TASK": 11.7, "HSE06": 11.7}]}, {"quantity": "the bulk's mean phonon-limited resistivity at 295 K, in µΩ cm", "methods_and_checks": ["Plane-wave PAW DFT, on perfect crystals, each at its functional's own 0 K lattice. The linearised Boltzmann equation was solved with harmonic phonons and their couplings from density-functional perturbation theory. It leaves out thermal expansion, anharmonicity, defects, and scattering by other electrons or by spins. A mean resistivity is that of the mean conductivity. A mean free path is the Fermi surface's ρλ over the resistivity, unless it's weighted by the current. This method missed its lab check. At room temperature the main method differed from the measured phonon-limited resistivities of 10 compounds by a factor of 1.6 on average (7 too low). Studies of one compound can differ by 70%. It differed from 16 less certain values, most of which include defects' resistance, by a factor of 1.9 on average (15 too low)."], "members": [{"member": "LiNi2Ge (space group Fm-3m)"}, {"member": "LiCu2Ge (space group Fm-3m)", "r²SCAN": 7.06, "PBEsol": 6.64, "RPBE": 8.41}, {"member": "LiAg2Ge (space group Fm-3m)", "note": "In r²SCAN and r²SCAN with spin–orbit coupling the program warned that its phonons hadn't converged with their meshes.", "r²SCAN": 13.3, "PBEsol": 11.4, "RPBE": 15.5, "r²SCAN with spin–orbit coupling": 13.6}]}, {"quantity": "the mean resistivity of a 10 nm square line with diffuse walls at 295 K, in µΩ cm", "methods_and_checks": ["Plane-wave PAW DFT, on perfect crystals, each at its functional's own 0 K lattice. Each film or square line is a flawless single crystal at 295 K, with the bulk's bands, and with walls that are assumed to scatter every electron diffusely. Grain boundaries, liners, surface states and confinement are left out, so the narrowest widths only show that model's limit. It's solved in the relaxation-time approximation, in which each state takes the transport time of the nearest patch of the Fermi surface in the bulk's full Boltzmann solution for scattering by phonons. A mean is over 192 evenly spread orientations, as for long grains in series. This model passed its lab check on elemental metals' films. With diffuse faces the main method differed from 16 measured rises in resistivity of thin single-crystal films, of 6 elemental metals and nearly all from one laboratory, by 39% on average (12 too low), where our limit for passing is 50%, and gave about half of the one magnet's. It differed from 12 less certain values by a factor of 1.5 on average. An earlier study of this model missed a stricter limit on more films. Lines are unchecked. No compound has a firm check."], "members": [{"member": "LiNi2Ge (space group Fm-3m)"}, {"member": "LiCu2Ge (space group Fm-3m)", "r²SCAN": 16.2, "PBEsol": 15.6, "RPBE": 17.9}, {"member": "LiAg2Ge (space group Fm-3m)", "note": "In r²SCAN and r²SCAN with spin–orbit coupling the program warned that its phonons hadn't converged with their meshes.", "r²SCAN": 24.4, "PBEsol": 22.4, "RPBE": 27.8, "r²SCAN with spin–orbit coupling": 24.8}]}]}